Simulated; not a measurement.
{"formula": "ScHfAl", "space_group": "I4mm", "property": "orbital make-up of the electronic states", "method": {"name": "r²SCAN, with Löwdin's projections of the states", "program": "our DFT code", "known_error": "In our tests on 61 crystals, our DFT code and VASP agreed within 0.05 eV on a centre and 1 point on a share nine times in ten, but another choice of orbitals often changes a share by 10 to 60% of itself, and typically moves a centre by 0.1 eV, or by 0.3 for an early metal's d and 0.7 for a metal's p."}, "notes": ["Our DFT code projects the states on free atoms' orbitals, made orthogonal by Löwdin's method, and our own script averages over energy, so counts and shares are approximate.", "A shell's centre is the mean energy of the middle 80% of its filled states, over all its element's atoms, and its marks are the means around their 10% and 90% points. Its count includes its share of the bonds, so a formally empty shell has one too.", "Energies are from the Fermi level, and states are counted down to −17 eV. A shell may have gaps between its marks, so its centre is a mean and needn't be a level. Weight in a distant band can pull a mark far out, and the centre too.", "Densities of states are of both spins, and are converged to about 5%, except beside narrow peaks and in dips. Those at the Fermi level are averaged over about 0.1 eV, so beside a steep edge they take in its tail.", "The rest of the states lies in shells that aren't named, such as most elements' outer s, or in no orbital, as between the atoms. Most metals' empty p shells aren't projected on, so their neighbours' counts and shares take in part of that weight.", "The d shell of Sc is wide enough to take in part of the neighbours' states, so its weight in the filled states and at the Fermi level can be too high.", "These states are calculated without spin–orbit coupling, which would split Hf 5d."], "structure": {"cell": {"a": 3.153, "c": 12.345}, "sites": [["Sc", "2a", 0, 0, 0], ["Hf", "2a", 0, 0, 0.3198], ["Al", "2a", 0, 0, 0.6634]], "relaxed_in": "r²SCAN", "starting_structure": "a calculated one from the Alexandria database"}, "values": {"filled_shells": {"Sc 3d": {"electrons_per_atom": 1.9, "centre_eV": -1.38, "lower_mark_eV": -3.5, "upper_mark_eV": -0.3}, "Hf 5d": {"electrons_per_atom": 3.1, "centre_eV": -1.66, "lower_mark_eV": -4.2, "upper_mark_eV": -0.4}, "Al 3p": {"electrons_per_atom": 2.4, "centre_eV": -2.75, "lower_mark_eV": -6.0, "upper_mark_eV": -0.8}}, "states_at_the_fermi_level_per_eV_per_atom": 0.69, "mean_states_per_eV_per_atom_in_ranges_from_the_fermi_level": {"−1.5 to 0 eV": 0.82, "−0.3 to 0 eV": 0.57, "0 to 0.3 eV": 0.8, "0 to 1.5 eV": 0.92}, "shares_at_the_fermi_level_percent": {"Sc 3d": 40, "Hf 5d": 39, "Al 3p": 14, "the rest": 7}, "states_at_the_fermi_level_per_eV_per_atom_of_its_element": {"Sc 3d": 0.83, "Hf 5d": 0.8, "Al 3p": 0.3}}, "ground_state": {"method": "r²SCAN", "program": "our DFT code", "energy_above_hull_meV_per_atom": 73, "magnetic_order": "none"}, "notes_on_the_results": {"notes": ["Within 1.5 eV of the Fermi level the density of states, per eV and atom and averaged over about 0.1 eV, is highest (1.67) at +1.30 eV. Within 1.5 eV of the Fermi level it is lowest (0.42) at +0.80 eV."]}, "run_times": {"this_property": ["Our DFT code, r²SCAN single point with density of states (3 atoms, 12×12×12 k-mesh, 21×21×21 k-mesh for the density of states): 46 s on 4 vCPUs (AMD EPYC)."]}}